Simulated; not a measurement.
{"formula": "Sr2HoSbO6", "space_group": "P2_1/c", "property": "dielectric response", "method": {"name": "r²SCAN perturbation theory, at 0 K", "program": "our DFT code", "known_error": "In our tests against measurements, in r²SCAN, electronic permittivities of main-group and closed-shell compounds were typically 4% too high (65 crystals), and static ones under 20 were 4% off (85, mostly measured at room temperature); in oxides with 4f in the core, three electronic ones were within 7% and four static ones under 30 were 1 to 22% off."}, "notes": ["The indices and the reflectance, at normal incidence, hold well below the gap and above the vibrations, and the polarisability is by Clausius and Mossotti's relation. A single permittivity is a mean over directions, and the single index and the reflectance follow from the mean electronic permittivity. The principal indices are listed lowest first, and the birefringence is their spread.", "Tensors have x along a and y in the plane of a and b, and a Born tensor is that of the atom at its site's listed position, with a row for each direction of the field. An element's sites are numbered in the structure's order.", "The listed frequencies are harmonic, at Γ and transverse, with each degenerate set given once. Stability away from Γ wasn't calculated.", "The values leave out spin–orbit coupling.", "The remaining notes are on the crystal's structure and ground state.", "Ho is calculated as trivalent, with its 4f electrons held in the core, so their moment and levels are left out. Its PAW file is pslibrary's, regenerated with an added f projector that was set by agreement with VASP.", "The gap in r²SCAN is usually too narrow, but the 4f levels that are left out, above all Pr's and Tb's, can really lie inside a wide gap, and make the real one narrower still.", "The ground state's values with spin–orbit coupling are our DFT code's without it, plus the changes that VASP finds in r²SCAN, since our DFT code can't add it with our PAW files that hold 4f electrons in the core."], "caution": "The crystal's structure or ground state is in some doubt; see the notes after the results.", "values": {"static_permittivity": 16.7, "electronic_permittivity": 3.71, "ionic_permittivity": 13.0, "refractive_index": 1.93, "principal_refractive_indices": [1.923, 1.927, 1.932], "birefringence": 0.009, "reflectance_below_the_gap": 0.1, "electronic_polarisability_Å3_per_formula_unit": 15.8, "static_permittivity_tensor": [[15.5, 0, 0], [0, 17.2, 0], [0, 0, 17.4]], "electronic_permittivity_tensor": [[3.73, 0, 0], [0, 3.71, 0], [0, 0, 3.7]], "born_charges_e": [{"site": "Sr", "mean": 2.48, "tensor": [[2.53, -0.1, -0.01], [-0.11, 2.46, 0.01], [0, 0.01, 2.44]]}, {"site": "Ho", "mean": 4.12, "tensor": [[4.14, -0.2, 0.32], [0.12, 4.1, 0.06], [-0.21, 0.1, 4.12]]}, {"site": "Sb", "mean": 4.83, "tensor": [[4.81, -0.15, -0.24], [0.08, 4.85, -0.05], [0.16, -0.08, 4.84]]}, {"site": "O1", "mean": -2.32, "tensor": [[-1.93, -0.04, -0.06], [-0.08, -1.78, 0.02], [-0.02, 0, -3.25]]}, {"site": "O2", "mean": -2.32, "tensor": [[-2.56, 0.71, 0], [0.69, -2.56, 0.06], [0.01, 0.01, -1.84]]}, {"site": "O3", "mean": -2.31, "tensor": [[-2.51, -0.67, 0.03], [-0.72, -2.59, 0.05], [0.03, 0.09, -1.84]]}], "infrared_active_frequencies_cm-1": [89, 92, 103, 113, 122, 130, 134, 141, 146, 184, 192, 194, 199, 199, 213, 253, 255, 272, 276, 305, 324, 330, 342, 351, 373, 387, 456, 602, 603, 606, 612, 614, 618], "permittivity_that_each_adds": [0.0, 0.15, 0.35, 0.7, 0.36, 0.0, 1.21, 0.96, 0.73, 0.59, 1.01, 1.42, 0.87, 0.73, 0.03, 0.01, 0.01, 0.06, 0.06, 0.2, 0.06, 0.77, 0.82, 0.96, 0.02, 0.01, 0.01, 0.02, 0.05, 0.24, 0.28, 0.03, 0.26], "other_optical_frequencies_cm-1": [97, 112, 114, 128, 136, 140, 149, 156, 170, 218, 245, 265, 338, 366, 395, 406, 411, 439, 575, 576, 578, 705, 737, 751], "highest_polar_longitudinal_frequency_cm-1": 719}, "measured": ["Measured on Sr2HoSbO6 (tetragonal): static permittivity 11.1 (at 1 MHz)."], "structure": {"cell": {"a": 5.804, "b": 5.847, "c": 10.051, "beta": 125.07}, "sites": [["Sr", "4e", 0.2578, 0.0315, 0.7505], ["Ho", "2a", 0, 0, 0], ["Sb", "2d", 0.5, 0, 0.5], ["O", "4e", 0.1905, 0.0187, 0.2642], ["O", "4e", 0.2675, 0.7023, 0.038], ["O", "4e", 0.3406, 0.228, 0.04]], "relaxed_in": "r²SCAN", "starting_structure": "a calculated one from the Materials Project"}, "ground_state": {"method": "r²SCAN", "program": "our DFT code", "energy_above_hull_meV_per_atom": 0, "magnetic_order_without_4f_moments": "none"}, "notes_on_the_results": {"notes": ["Of the 13.0 that the ions add to the mean permittivity, 1.42 comes from the vibration at 194 cm⁻¹ (kinetic energy 46% Ho, 30% O and 23% Sb) and 1.21 from that at 134 cm⁻¹ (62% Sr, 19% Ho and 10% Sb). The lowest vibration that adds 0.1 or more is at 92 cm⁻¹ (48% Ho and 45% Sr), and adds 0.15. The polar vibrations' mean frequency, weighted by what each adds and taken over inverse squares, is 173 cm⁻¹.", "The lowest optical vibration's kinetic energy is 44% Sr, 34% Ho, 11% O and 11% Sb, and the highest one's 100% O.", "The structure's symmetry forbids piezoelectricity.", "The remaining notes are on the crystal's structure and ground state.", "Learned potentials relaxed some other structures of this formula and put them higher, and DFT didn't calculate them, so one may still be lower."]}, "run_times": {"this_property": ["Our DFT code, r²SCAN DFPT Γ-point phonons, permittivity and Born charges with their ground state (20 atoms, 36 k-points, 144-point k-mesh for the field's response in a reduced basis): 7.9 min on 16 vCPUs (AMD EPYC)."]}}